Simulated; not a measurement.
{"formula": "Ba4Nb2O9", "space_group": "P6_3/m", "property": "phonon spectrum", "method": {"name": "harmonic phonons by finite displacements in r²SCAN", "program": "The DFT code for the forces and phonopy 4.13 for the interpolation, with our own scripts for the force constants and sums", "known_error": "In our tests of r²SCAN on insulators without moments, the highest optical frequency at Γ, without any longitudinal shift, was typically 1.3% from the measured one (91 crystals) and the entropy at 298 K 1.2% (62), with nine in ten within about 6 and 4%, but one soft polar mode was 30% too low."}, "notes": ["The force constants are from frozen waves at 4 distinct wavevectors, on a superlattice that is at least 12 Å across.", "The LO–TO splitting is from Born charges and ε∞ found by perturbation theory with r²SCAN.", "The sums over the modes are given whether or not the crystal survives to each temperature, and leave out anharmonicity and thermal expansion.", "An instability between the calculated wavevectors could be missed, as could a weak one to a uniform strain.", "The Debye temperature is that of a Debye spectrum with the same mean frequency, and can lie far from the usual one, which rests on the sound waves.", "The dispersion's lines are in the reciprocal axes of the conventional cell, and run from Γ up to the wave that doubles the primitive cell. A point with * is interpolated, which is least sure for the lowest branches, and can make a real mode imaginary. At ζ = 0 the longitudinal modes have their shift for that direction.", "The remaining notes are on the crystal's structure and ground state.", "In a wide-gap oxide of Ti, V, Nb, Ta, Mo or W, the gap in r²SCAN is typically 0 to 15% below the measured edge of absorption, by our tests."], "caution": "Some of these results are doubtful; see the notes after them.", "structure": {"cell": {"a": 6.089, "c": 16.547}, "sites": [["Ba", "2a", 0, 0, 0.25], ["Ba", "2b", 0, 0, 0], ["Ba", "4f", "1/3", "2/3", 0.1351], ["Nb", "4f", "1/3", "2/3", 0.6591], ["O", "6h", 0.4733, 0.0431, 0.25], ["O", "12i", 0.1101, 0.3553, 0.6088]], "relaxed_in": "r²SCAN", "starting_structure": "a calculated one from the Materials Project"}, "values": {"has_imaginary_modes": null, "highest_frequency_cm-1": 793, "optical_frequencies_at_gamma_cm-1": [41, 41, 48, 48, 50, 55, 55, 78, 81, 83, 86, 86, 92, 92, 102, 103, 103, 105, 109, 109, 119, 124, 124, 126, 126, 130, 130, 130, 131, 131, 142, 161, 167, 172, 172, 176, 176, 177, 177, 181, 181, 210, 219, 245, 251, 274, 276, 294, 294, 295, 295, 296, 296, 307, 307, 312, 327, 327, 332, 332, 356, 371, 372, 418, 418, 419, 419, 431, 431, 432, 432, 501, 515, 515, 588, 616, 616, 619, 619, 628, 628, 632, 632, 740, 780, 787, 793], "frequencies_at_zone_boundary_cm-1": {"M": [10, 31, 37, 55, 60, 62, 63, 63, 69, 74, 75, 77, 79, 79, 81, 82, 87, 91, 94, 95, 97, 98, 112, 117, 118, 121, 123, 126, 134, 136, 142, 144, 160, 163, 174, 175, 181, 182, 183, 187, 188, 191, 194, 195, 208, 209, 221, 224, 266, 268, 292, 292, 298, 300, 305, 308, 315, 318, 330, 335, 339, 339, 354, 354, 404, 404, 422, 427, 430, 432, 435, 438, 452, 456, 471, 473, 481, 485, 623, 627, 632, 637, 648, 672, 719, 737, 748, 752, 772, 780], "A": [24, 24, 24, 24, 38, 38, 54, 54, 54, 54, 80, 80, 89, 89, 89, 89, 97, 97, 104, 104, 105, 105, 105, 105, 126, 126, 126, 126, 130, 130, 130, 130, 157, 157, 166, 166, 174, 174, 174, 174, 179, 179, 179, 179, 214, 214, 249, 249, 275, 275, 294, 294, 294, 294, 302, 302, 302, 302, 330, 330, 330, 330, 359, 359, 372, 372, 418, 418, 418, 418, 432, 432, 432, 432, 515, 515, 588, 588, 617, 617, 617, 617, 630, 630, 630, 630, 776, 776, 790, 790], "L": [26, 26, 46, 46, 59, 59, 63, 63, 68, 68, 77, 77, 78, 78, 86, 86, 89, 89, 92, 92, 101, 101, 112, 112, 120, 120, 124, 124, 138, 138, 139, 139, 162, 162, 174, 174, 184, 184, 185, 185, 189, 189, 193, 193, 209, 209, 222, 222, 267, 267, 293, 293, 299, 299, 308, 308, 316, 316, 330, 330, 340, 340, 354, 354, 404, 404, 424, 424, 431, 431, 437, 437, 454, 454, 472, 472, 483, 483, 624, 624, 635, 635, 658, 658, 730, 730, 749, 749, 776, 776]}, "dispersion_cm-1": {"(ζ, 0, 0)": {"ζ = 0": [0, 0, 0, 41, 41, 48, 48, 50, 55, 55, 78, 81, 83, 86, 86, 92, 93, 102, 103, 103, 105, 109, 118, 119, 124, 124, 126, 126, 130, 130, 131, 131, 142, 148, 161, 167, 172, 176, 176, 177, 177, 181, 181, 210, 218, 219, 245, 251, 274, 276, 294, 295, 295, 296, 296, 303, 307, 307, 312, 327, 332, 332, 356, 371, 372, 380, 418, 419, 419, 422, 431, 431, 432, 432, 501, 515, 515, 588, 616, 616, 619, 628, 628, 632, 632, 740, 745, 780, 787, 793], "ζ = 1/4*": [31, 36, 39, 50, 51, 54, 56, 63, 69, 71, 75, 77, 79, 82, 90, 90, 93, 94, 96, 101, 105, 106, 107, 111, 112, 120, 122, 125, 131, 133, 133, 141, 147, 153, 168, 170, 178, 178, 182, 182, 185, 187, 188, 207, 207, 213, 236, 237, 268, 269, 294, 296, 297, 298, 301, 307, 310, 316, 323, 332, 333, 341, 345, 360, 398, 402, 416, 416, 430, 432, 433, 433, 438, 439, 483, 500, 502, 502, 620, 624, 628, 632, 641, 658, 690, 739, 745, 767, 778, 787], "ζ = 1/2": [10, 31, 37, 55, 60, 62, 63, 63, 69, 74, 75, 77, 79, 79, 81, 82, 87, 91, 94, 95, 97, 98, 112, 117, 118, 121, 123, 126, 134, 136, 142, 144, 160, 163, 174, 175, 181, 182, 183, 187, 188, 191, 194, 195, 208, 209, 221, 224, 266, 268, 292, 292, 298, 300, 305, 308, 315, 318, 330, 335, 339, 339, 354, 354, 404, 404, 422, 427, 430, 432, 435, 438, 452, 456, 471, 473, 481, 485, 623, 627, 632, 637, 648, 672, 719, 737, 748, 752, 772, 780]}, "(ζ, ζ, 0)": {"ζ = 0": [0, 0, 0, 41, 41, 48, 48, 50, 55, 55, 78, 81, 83, 86, 86, 92, 93, 102, 103, 103, 105, 109, 118, 119, 124, 124, 126, 126, 130, 130, 131, 131, 142, 148, 161, 167, 172, 176, 176, 177, 177, 181, 181, 210, 218, 219, 245, 251, 274, 276, 294, 295, 295, 296, 296, 303, 307, 307, 312, 327, 332, 332, 356, 371, 372, 380, 418, 419, 419, 422, 431, 431, 432, 432, 501, 515, 515, 588, 616, 616, 619, 628, 628, 632, 632, 740, 745, 780, 787, 793], "ζ = 1/3*": [22, 33, 41, 41, 58, 58, 60, 60, 71, 73, 73, 76, 76, 76, 83, 83, 84, 84, 97, 102, 102, 109, 117, 117, 123, 123, 123, 123, 138, 140, 140, 144, 161, 169, 175, 175, 176, 176, 187, 187, 189, 190, 203, 203, 205, 205, 220, 220, 271, 271, 294, 303, 303, 304, 304, 307, 313, 313, 330, 330, 342, 346, 353, 353, 381, 381, 430, 432, 435, 436, 442, 442, 460, 460, 462, 462, 477, 477, 634, 634, 640, 640, 643, 666, 728, 740, 740, 749, 773, 773], "ζ = 1/2": [10, 31, 37, 55, 60, 62, 63, 63, 69, 74, 75, 77, 79, 79, 81, 82, 87, 91, 94, 95, 97, 98, 112, 117, 118, 121, 123, 126, 134, 136, 142, 144, 160, 163, 174, 175, 181, 182, 183, 187, 188, 191, 194, 195, 208, 209, 221, 224, 266, 268, 292, 292, 298, 300, 305, 308, 315, 318, 330, 335, 339, 339, 354, 354, 404, 404, 422, 427, 430, 432, 435, 438, 452, 456, 471, 473, 481, 485, 623, 627, 632, 637, 648, 672, 719, 737, 748, 752, 772, 780]}, "(0, 0, ζ)": {"ζ = 0": [0, 0, 0, 41, 41, 48, 48, 50, 55, 55, 79, 81, 86, 86, 92, 92, 92, 102, 103, 103, 105, 109, 109, 119, 124, 124, 126, 126, 130, 130, 130, 131, 131, 161, 167, 172, 172, 173, 176, 176, 177, 177, 181, 181, 210, 219, 245, 251, 274, 276, 294, 294, 295, 295, 296, 296, 307, 307, 327, 327, 332, 332, 356, 363, 371, 372, 418, 418, 419, 419, 431, 431, 432, 432, 515, 515, 588, 588, 616, 616, 619, 619, 628, 628, 632, 632, 773, 780, 787, 793], "ζ = 1/4*": [12, 12, 21, 34, 34, 47, 51, 51, 55, 55, 79, 81, 87, 87, 91, 91, 93, 102, 104, 104, 105, 107, 108, 108, 125, 125, 126, 126, 130, 130, 131, 131, 143, 162, 165, 171, 172, 172, 175, 175, 177, 177, 181, 181, 211, 218, 247, 251, 274, 276, 294, 294, 294, 294, 298, 298, 305, 305, 328, 328, 332, 332, 357, 361, 371, 372, 418, 418, 419, 419, 431, 431, 432, 432, 515, 515, 588, 588, 616, 616, 619, 619, 629, 629, 631, 631, 774, 779, 788, 792], "ζ = 1/2": [24, 24, 24, 24, 38, 38, 54, 54, 54, 54, 80, 80, 89, 89, 89, 89, 97, 97, 104, 104, 105, 105, 105, 105, 126, 126, 126, 126, 130, 130, 130, 130, 157, 157, 166, 166, 174, 174, 174, 174, 179, 179, 179, 179, 214, 214, 249, 249, 275, 275, 294, 294, 294, 294, 302, 302, 302, 302, 330, 330, 330, 330, 359, 359, 372, 372, 418, 418, 418, 418, 432, 432, 432, 432, 515, 515, 588, 588, 617, 617, 617, 617, 630, 630, 630, 630, 776, 776, 790, 790]}}, "density_of_states": {"bin_width_cm-1": 40, "percent_of_modes": [3, 12, 14, 9, 11, 5, 3, 9, 6, 2, 8, 3, 3, 0, 0, 5, 2, 1, 3, 3]}, "mean_frequency_cm-1": 282, "mean_frequency_by_element_cm-1": {"Ba": 98, "Nb": 253, "O": 371}, "debye_temperature_of_the_mean_frequency_K": 542, "widest_gap_cm-1": 28, "branch_groups": [{"branches": 48, "range_cm-1": [0, 251], "kinetic_energy_percent": {"Ba": 49, "O": 35, "Nb": 16}}, {"branches": 2, "range_cm-1": [266, 276], "kinetic_energy_percent": {"O": 73, "Nb": 26}}, {"branches": 16, "range_cm-1": [292, 406], "kinetic_energy_percent": {"O": 86, "Nb": 13}}, {"branches": 12, "range_cm-1": [415, 588], "kinetic_energy_percent": {"O": 95}}, {"branches": 12, "range_cm-1": [616, 793], "kinetic_energy_percent": {"O": 89, "Nb": 11}}], "zero_point_energy_meV_per_atom": 52.5, "vibrational_free_energy_meV_per_atom": {"50 K": 52, "100 K": 48, "200 K": 33, "298 K": 9, "600 K": -103, "1000 K": -309}, "vibrational_entropy_J_per_K_mol_atoms": {"50 K": 3.6, "100 K": 9.5, "200 K": 19.7, "298 K": 27.3, "600 K": 43.0, "1000 K": 55.3}, "isochoric_heat_capacity_J_per_K_mol_atoms": {"50 K": 6.0, "100 K": 11.5, "200 K": 17.7, "298 K": 20.6, "600 K": 23.6, "1000 K": 24.4}, "isochoric_specific_heat_at_298_K_J_per_g_K": 0.352, "mean_on_site_force_constant_N_per_m": {"Ba": 99, "Nb": 531, "O": 167}, "rms_displacement_along_one_axis_at_298_K_Å": null, "rms_displacement_along_one_axis_at_0_K_Å": null, "rms_displacement_by_axis_at_298_K_Å": null}, "ground_state": {"method": "r²SCAN", "program": "dft", "energy_above_hull_meV_per_atom": 0, "magnetic_order": "none"}, "notes_on_the_results": {"notes": ["The mode of 10 cm⁻¹ at M is within the calculation's noise of zero, and so might be imaginary.", "The optical frequencies at Γ are without the shift of the longitudinal modes, which takes none above the highest.", "The zone's boundary is listed only where a wave doubles the cell. The softest mode there has 43% of its kinetic energy on Ba, 33% on O and 24% on Nb. O moves furthest.", "A mode at Γ or on the zone's boundary is too soft, beside the calculation's noise, to be sure of its frequency or that it's real, so the displacements are unsettled and may be far off, and the sums at 50 to 200 K are less sure than the rest."]}, "run_times": {"this_property": ["r²SCAN single point (30 atoms, 32 k-points): 22 s on 4 vCPUs (AMD EPYC).", "r²SCAN single point, 75 runs: from 13 s (30 atoms, 32 k-points) to 39 s (60 atoms, 16 k-points) on 16 vCPUs (AMD EPYC), summing to 36 min.", "r²SCAN DFPT permittivity and Born charges with their ground state (30 atoms, 32 k-points, further k-points of its own for the field's response): 26 s on 16 vCPUs (AMD EPYC).", "phonopy, phonon spectrum and thermal properties from given force constants (30 atoms): 5 s on 4 vCPUs (AMD EPYC).", "phonopy, phonon density of states from given force constants (30 atoms): 4 s on 4 vCPUs (AMD EPYC).", "phonopy, phonon dispersion from given force constants (30 atoms): 2 s on 4 vCPUs (AMD EPYC).", "Together these used 9.7 vCPU-hours."]}}